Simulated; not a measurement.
{"reaction": "Pt(EtCp)Me3 → PtMe3 + EtCp", "what": "Loss of EtCp from (ethylcyclopentadienyl)trimethylplatinum as a radical, in the gas", "ligands": {"EtCp": "ethylcyclopentadienyl", "Me": "methyl"}, "about": "Each species is calculated as one uncharged molecule in vacuum, in its lowest form found, whatever its form in a real solid, liquid or vapour. Molecules are chosen to fill series, and some have never been made.", "series": ["Loss of X from PtMe3X as a radical, in the gas"], "method": {"program": "The DFT code, in Gaussian basis sets, with all electrons and scalar relativity (X2C).", "structures": "Shapes, conformers and spins were searched with the learned potential OrbMol-v2. The lowest few of each spin were then relaxed in PBE0-D3(BJ), which also gave the harmonic vibrations. That used x2c-TZVPPall on C and H, and the energies' basis on other atoms.", "energies": "Single points on those structures, each with a search for lower electronic states, in x2c-TZVPPall (quadruple zeta from K on) with added diffuse functions, and with no counterpoise correction. Open shells are unrestricted, and so is a singlet where that lowers it. Each species has the spin that is lowest in ωB97M-V, which is the main method. ωB97M(2) is a double hybrid. Its second-order term can fail badly for a partly filled d shell, above all in the first row.", "CCSD(T)": "On restricted Hartree–Fock orbitals, in x2c-TZVPPall, plus MP2's change on going to x2c-QZVPPall with added diffuse functions. Hf to Hg instead have cc-pwCVTZ-PP and cc-pwCVQZ-PP, with core potentials. The valence is correlated, with any shells just under it, and the rest is frozen. It isn't extrapolated to a complete basis.", "thermal_terms": "An ideal gas at 1 bar, of rigid rotors with PBE0-D3(BJ)'s unscaled harmonic vibrations. The entropy of modes under about 100 cm⁻¹ is damped by Grimme's formula. Only one conformer counts, so entropies and free energies of floppy molecules are rough. All the methods share these terms, and the spin–orbit shift.", "charges_and_bond_orders": "Intrinsic charges and spin populations come from the DFT code's own form of intrinsic atomic orbitals, and bond orders are Wiberg–Mayer indices in similar orbitals.", "spin_orbit_coupling": "Its shift is that of self-consistent two-component PBE0, in a triple-zeta basis with spin–orbit core potentials on heavy atoms. A light degenerate radical has its first-order lowering instead, and a free F, Cl or Br atom has its hydride's shift plus that lowering (an atom's from the DFT code's built-in PBE atom)."}, "check_against_measurements": "This reaction counts as unchecked, as the check had too few cases like it. On 30 measured transition metals' bond enthalpies (nearly all to F, Cl or methyl, and none of them to Zr or Hf), ωB97M-V is off by a mean of 18 kJ/mol (4.8%), and passes the marks that were set beforehand.", "check_of_the_search": "Of 139 random reactions that were searched again, with 2.5 times the effort and other random starts, 0 of 263 species and 2 of 32 saddles came out over 4 kJ/mol lower. The largest fall in a barrier was 41 kJ/mol (13%). The reaction enthalpies moved by a mean of 0.1 kJ/mol (0.04%). That leaves out 1 whose repeat hadn't ended.", "doubts": ["Some of these results are doubtful; see the notes after them."], "products_less_reactants": {"enthalpy_at_298_K_kJ_per_mol": {"ωB97M-V": 307.1, "PBE0-D3(BJ)": 293.9, "r²SCAN-D4": 277.3, "ωB97M(2)": 344.9, "CCSD(T)": 324.4}, "agreement": "The 5 values agree on its sign. They span 68 kJ/mol, or 22% of ωB97M-V's.", "its_parts_kJ_per_mol": {"ωB97M-V electronic energy": 329.2, "spin–orbit shift": -2.7, "PBE0-D3(BJ) zero-point energy": -23.3, "heating to 298 K": 4.0}, "PBE0-D3(BJ)_entropy_at_298_K_J_per_mol_K": 225, "ωB97M-V_Gibbs_energy_at_1_bar_kJ_per_mol": {"298 K": 240, "500 K": 194, "700 K": 148}, "D3(BJ)_dispersion's_part_of_PBE0's_value_kJ_per_mol": 29.0}, "the_broken_bond_in_PBE0-D3(BJ)": {"ligand": "EtCp", "binds": "by 5 of its 5 possible donor atoms", "distances_Å": {"Pt–C": [2.303, 2.304, 2.307, 2.309, 2.328]}, "sum_of_those_bonds'_orders": 0.84, "ligand's_intrinsic_charge_e": -0.4, "ligand's_Bader_charge_e": -0.16, "electronic_energy_to_part_the_unrelaxed_fragments_kJ_per_mol": 462, "their_relaxation_afterwards_kJ_per_mol": {"the rest": -126, "the ligand": -20}}, "ceilings_on_the_rate": {"method": "A rough ceiling, as no path was searched: the equilibrium constant, times the rate at which the two products would rejoin if every collision of hard spheres 5 Å across did so, and at most kT/h. A barrier to rejoining, a change of spin or the need to line up makes the real rate lower, perhaps by powers of ten. It's the forward rate alone, in the high-pressure limit, so a small molecule at a reactor's pressure can be far slower, and a surface far faster. The rates aren't checked against measurements, and an error of 10 kJ/mol changes one 8-fold at 300 °C. The methods share their entropies, whose error can be tenfold too, and isn't in the spread.", "200 °C": {"log10_of_the_rate_per_s": {"ωB97M-V": -12.4, "PBE0-D3(BJ)": -11.0, "r²SCAN-D4": -9.1, "ωB97M(2)": -16.6, "CCSD(T)": -14.3}, "spread_across_methods_in_powers_of_ten": 7.5, "in_ωB97M-V": {"set_by": "the products' parting", "ΔH_kJ_per_mol": 307, "log10_of_the_prefactor_of_exp(−ΔH/RT)_per_s": 21.5}}, "300 °C": {"log10_of_the_rate_per_s": {"ωB97M-V": -6.5, "PBE0-D3(BJ)": -5.3, "r²SCAN-D4": -3.8, "ωB97M(2)": -10.0, "CCSD(T)": -8.1}, "spread_across_methods_in_powers_of_ten": 6.2, "in_ωB97M-V": {"set_by": "the products' parting", "ΔH_kJ_per_mol": 307, "log10_of_the_prefactor_of_exp(−ΔH/RT)_per_s": 21.4}}, "400 °C": {"log10_of_the_rate_per_s": {"ωB97M-V": -2.4, "PBE0-D3(BJ)": -1.4, "r²SCAN-D4": -0.1, "ωB97M(2)": -5.3, "CCSD(T)": -3.7}, "spread_across_methods_in_powers_of_ten": 5.2, "in_ωB97M-V": {"set_by": "the products' parting", "ΔH_kJ_per_mol": 306, "log10_of_the_prefactor_of_exp(−ΔH/RT)_per_s": 21.4}}}, "species": [{"species": "Pt(EtCp)Me3", "name": "(ethylcyclopentadienyl)trimethylplatinum", "formula": "C10H18Pt", "spin": "singlet", "spins_tried": ["singlet", "triplet", "quintet"], "starts_relaxed": {"by the learned potential": 46, "by DFT, until clearly higher": 9}, "in_PBE0-D3(BJ)": {"bonds_to_the_centre": [{"ligand": "EtCp", "count": 1, "binds": "by 5 of its 5 possible donor atoms", "distances_Å": {"Pt–C": [2.303, 2.304, 2.307, 2.309, 2.328]}, "sum_of_those_bonds'_orders": 0.84, "ligand's_intrinsic_charge_e": -0.4}, {"ligand": "Me", "count": 3, "distances_Å": {"Pt–C": 2.051}, "bond_order": 0.71, "relaxed_force_constant_N_per_m": 253, "ligand's_intrinsic_charge_e": -0.21}], "angles_degrees": {"C–Pt–C": [85], "C–Pt–EtCp": [128, 129]}, "centre's_charge_e": {"intrinsic": 1.02, "Bader": 0.53}, "dipole_moment_D": 2.0, "highest_filled_level_eV": -6.2, "orbital_gap_eV": 5.95, "zero_point_energy_kJ_per_mol": 660.1, "entropy_at_298_K_J_per_mol_K": 502, "strongest_harmonic_infrared_bands_[cm⁻¹,km/mol]": [[811, 65], [3039, 162], [3126, 95], [3134, 35], [3146, 62]], "atoms_Å": "Pt 0.000 0.000 0.000; C 0.280 -1.651 1.589; C 0.732 -2.180 0.359; C 2.111 -2.653 0.031; C 3.179 -2.172 0.997; C -0.390 -2.207 -0.531; C -1.523 -1.724 0.175; C -1.119 -1.364 1.480; H 0.886 -1.492 2.467; H 2.102 -3.748 0.008; H 2.358 -2.336 -0.986; H 3.002 -2.548 2.006; H 3.200 -1.081 1.045; H 4.165 -2.516 0.685; H -0.381 -2.577 -1.545; H -2.517 -1.613 -0.230; H -1.752 -0.973 2.261; C 1.518 0.606 -1.238; H 1.631 1.690 -1.245; H 1.315 0.267 -2.255; H 2.454 0.161 -0.892; C -1.165 1.276 -1.104; H -2.011 1.607 -0.500; H -0.605 2.150 -1.435; H -1.535 0.745 -1.983; C 0.471 1.660 1.112; H -0.238 1.750 1.936; H 1.479 1.551 1.516; H 0.430 2.570 0.515"}}, {"species": "PtMe3", "name": "trimethylplatinum", "formula": "C3H9Pt", "spin": "doublet", "⟨S²⟩_in_ωB97M-V": 0.754, "spins_tried": ["doublet", "quartet"], "starts_relaxed": {"by the learned potential": 22, "by DFT, until clearly higher": 2}, "in_PBE0-D3(BJ)": {"bonds_to_the_centre": [{"ligand": "Me", "count": 2, "distances_Å": {"Pt–C": 2.05}, "bond_order": 0.76, "relaxed_force_constant_N_per_m": 204, "ligand's_intrinsic_charge_e": -0.28}, {"ligand": "Me", "count": 1, "distances_Å": {"Pt–C": 1.981}, "bond_order": 0.96, "relaxed_force_constant_N_per_m": 288, "ligand's_intrinsic_charge_e": -0.07}], "angles_degrees": {"C–Pt–C": [97, 144]}, "centre's_charge_e": {"intrinsic": 0.63, "Bader": 0.33}, "centre's_intrinsic_spin_population": 0.42, "dipole_moment_D": 0.16, "highest_filled_level_eV": -5.56, "orbital_gap_eV": 2.95, "zero_point_energy_kJ_per_mol": 279.9, "entropy_at_298_K_J_per_mol_K": 382, "strongest_harmonic_infrared_bands_[cm⁻¹,km/mol]": [[1167, 36], [1263, 22], [3011, 26], [3098, 20], [3144, 26]], "atoms_Å": "Pt 0.000 0.000 0.000; C -1.235 1.230 1.079; H -0.836 1.259 2.099; H -1.284 2.237 0.667; H -2.236 0.786 1.095; C 1.554 1.226 -0.095; H 1.320 2.035 -0.788; H 1.745 1.625 0.903; H 2.421 0.664 -0.447; C 0.259 -0.891 -1.828; H 1.137 -1.541 -1.743; H 0.406 -0.166 -2.627; H -0.624 -1.504 -2.039"}}, {"species": "EtCp", "name": "ethylcyclopentadienyl radical", "formula": "C7H9", "smiles": "CCC1=CC=C[CH]1", "spin": "doublet", "⟨S²⟩_in_ωB97M-V": 0.765}], "notes_on_the_results": {"doubts": ["The reaction energy by ωB97M(2) lies 38 kJ/mol outside the range of ωB97M-V, PBE0-D3(BJ) and r²SCAN-D4. Either side may be wrong, as where one determinant describes a species badly."]}, "run_times": ["search over shapes, conformers and spins, with the learned potential OrbMol-v2, 3 runs (13 to 29 atoms): 31 to 257 s each on 4 vCPUs (AMD EPYC, Intel Xeon).", "PBE0-D3(BJ) relaxations and vibrations, in the DFT code (29 atoms): 957 s on 16 vCPUs (AMD EPYC).", "single points in four functionals, with PBE0's charges and bond orders, in the DFT code (29 atoms): 283 s on 16 vCPUs (AMD EPYC).", "PBE0-D3(BJ) relaxations and vibrations, in the DFT code, 2 runs (13 to 16 atoms): 40 to 154 s each on 8 vCPUs (AMD EPYC).", "single points in four functionals, with PBE0's charges and bond orders, in the DFT code, 2 runs (13 to 16 atoms): 56 to 92 s each on 8 vCPUs (AMD EPYC).", "PBE0 single points without and with spin–orbit coupling, in the DFT code (29 atoms): 51 s on 8 vCPUs (AMD EPYC).", "CCSD(T) in a triple-zeta basis, and MP2 in a quadruple-zeta one, in the DFT code (29 atoms): 69 s on one H200.", "PBE0 single points without and with spin–orbit coupling, in the DFT code, 2 runs (13 to 16 atoms): 34 to 65 s each on 4 vCPUs (AMD EPYC).", "CCSD(T) in a triple-zeta basis, and MP2 in a quadruple-zeta one, in the DFT code, 2 runs (13 to 16 atoms): 351 to 399 s each on 16 vCPUs (AMD EPYC).", "PBE0-D3(BJ) single points of the two unrelaxed fragments, in the DFT code (13 atoms): 122 s on 8 vCPUs (Intel Xeon)."]}